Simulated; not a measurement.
{"formula": "Ag3PaF8", "space_group": "I4/mmm", "property": "band gap", "method": {"name": "HSE06, without phonons or spin–orbit coupling, but for the values that name the coupling", "program": "dft", "known_error": "In our three tests on gaps that end in an empty f level, HSE06 without spin–orbit coupling lay 0 to 1.1 eV above the measured optical gap."}, "notes": ["The change that spin–orbit coupling makes to the gap is from HSE06 made self-consistent with it.", "The remaining notes are on the crystal's structure and ground state.", "Few compounds of Pa have been made, so a missing competing phase is likelier than usual."], "structure": {"cell": {"a": 5.664, "c": 11.296}, "sites": [["Ag", "2a", 0, 0, 0], ["Ag", "4d", 0, 0.5, 0.25], ["Pa", "2b", 0, 0, 0.5], ["F", "16m", 0.2259, 0.2259, 0.3868]], "relaxed_in": "r²SCAN", "starting_structure": "a guess, made by putting other elements into another crystal's structure, and relaxing or resizing it with learned potentials"}, "values": {"band_gap_eV": 4.1, "gap_type": "direct", "valence_top_at": "Γ", "conduction_bottom_at": "Γ", "least_direct_gap_eV": 4.1, "band_gap_with_spin_orbit_eV": 3.81, "gap_type_with_spin_orbit": "indirect", "least_direct_gap_with_spin_orbit_eV": 3.85}, "ground_state": {"method": "r²SCAN", "program": "dft", "energy_above_hull_meV_per_atom": 2, "band_gap_eV": 2.45, "band_gap_with_spin_orbit_eV": 2.11, "magnetic_order": "none"}, "run_times": {"this_property": ["HSE06 single point with band energies, 2 runs (12 atoms): 12 s (3×3×3 k-mesh, bands at 1 k-point) and 47 s (75 k-points, bands at 5 k-points) on 16 vCPUs (Intel Xeon).", "HSE06+SOC single point with band energies (12 atoms, 3×3×3 k-mesh, bands at 1 k-point): 1.7 min on 16 vCPUs (Intel Xeon).", "Together these used 43 vCPU-minutes."]}}